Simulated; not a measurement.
{"formula": "CsLiCeSe3", "space_group": "P2_1/m", "property": "spin–orbit splittings at the band edges", "method": {"name": "r²SCAN with spin–orbit coupling", "program": "dft", "known_error": "In our tests on 11 semiconductors with no atom heavier than tellurium, r²SCAN's split-off energies were typically 5% under the measured ones (in Carrier and Wei, arXiv:cond-mat/0403409), while its gaps are usually too narrow, and its spin splittings have had only one test against measurement (Sakano et al., arXiv:1205.3005)."}, "notes": ["The bands, and so the gap, were made self-consistent with spin–orbit coupling, with no atom moved.", "The crystal has an inversion, which with time reversal keeps every level twofold, so no band's spins are split.", "Coordinates of k are in the reciprocal axes of the conventional cell.", "The remaining notes are on the crystal's structure and ground state.", "r²SCAN leaves the 4f electron of trivalent Ce at the Fermi level, which can make an insulator a metal. A partly filled 4f shell has several states in r²SCAN, and a calculation can end in one that is up to 0.1 eV per atom above the lowest."], "caution": "The crystal's structure or ground state is in some doubt; see the notes after the results.", "values": {"r²SCAN_gap_without_the_coupling_eV": 1.05, "r²SCAN_gap_with_the_coupling_eV": 0.95, "valence_top_at": "Γ", "conduction_bottom_at": "near k = (0.5, 0.46, −0.5)", "valence_spin_splitting_meV": 0, "valence_spin_splitting_coefficient_α_eV_Å": 0, "conduction_spin_splitting_meV": 0, "conduction_spin_splitting_coefficient_α_eV_Å": 0}, "structure": {"cell": {"a": 9.39, "b": 4.32, "c": 9.927, "beta": 109.03}, "sites": [["Cs", "2e", 0.2171, 0.25, 0.2618], ["Li", "2e", 0.0789, 0.25, 0.5976], ["Ce", "2e", 0.6825, 0.25, 0.153], ["Se", "2e", 0.1278, 0.25, 0.8681], ["Se", "2e", 0.5252, 0.25, 0.8485], ["Se", "2e", 0.8002, 0.25, 0.4464]], "relaxed_in": "r²SCAN+rVV10", "starting_structure": "a calculated one from the Alexandria database"}, "ground_state": {"method": "r²SCAN+rVV10", "program": "dft", "energy_above_hull_meV_per_atom": 23, "magnetic_order": "none"}, "notes_on_the_results": {"notes": ["Without the coupling, neither edge is a threefold level that lies clear of the other bands, so no split-off energy is given.", "The remaining notes are on the crystal's structure and ground state.", "At its size, the gap in r²SCAN+rVV10 is typically 20 to 40% too narrow, by our tests, and can be under half the real one.", "Its Ce comes out tetravalent, with no moment, which is doubtful in a compound without N, O, F or Cl: in our tests Ce was trivalent in all 30 such compounds that had a gap and a measured structure, though most of their formulas ask for that. So the real crystal, if it exists, may have moments on Ce, and then a narrower gap or none, whatever the method's usual error."]}, "run_times": {"this_property": ["r²SCAN single point, 2 runs (12 atoms): 16 s (24 k-points) and 33 s (120 k-points) on 4 vCPUs (Intel Xeon).", "r²SCAN single point with band energies (12 atoms, 24 k-points, bands at 68 k-points): 8 s on 16 vCPUs (AMD EPYC).", "r²SCAN single point with band energies (12 atoms, 24 k-points, bands at 23 k-points): 26 s on 4 vCPUs (Intel Xeon).", "r²SCAN+SOC single point with band energies (12 atoms, 24 k-points, with a search for the band edges over many further k-points): 12 s on 16 vCPUs (AMD EPYC).", "Together these used 10 vCPU-minutes."]}}